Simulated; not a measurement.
{"material": "amorphous Ga₆₃Zn₃₇ oxide", "family": "amorphous oxide semiconductors", "design": {"base": "Zn", "second": "Ga", "second_percent": 63, "third": null, "third_percent": 0, "fourth": null, "fourth_percent": 0}, "nominal_atomic_percent": {"Ga": 27.21, "O": 56.8, "Zn": 15.98}, "method": "One cell of this glass, which learned potentials quenched from the melt and DFT then relaxed. One cell's values scatter about the glass's. Springs kept the hot anions from pairing. So fast a quench leaves more disorder than a real glass has, and the composition may really crystallise or unmix. VASP then calculated the cells in r²SCAN+rVV10 at one k-point, without spin. A learned potential proposes how the ions follow a strain or a field, and directions in which it slides are pinned. That can leave one cell's modulus a fifth too high. The moduli are Voigt's averages, an upper bound. Neighbours are counted within 1.32 times the cation's usual distance to its three nearest anions, and their means are over the cations. The mean bond length averages each kind of bond's median. The formation energy is from the elements' crystals and molecules, with no correction. The electrons' responses are plain r²SCAN's. The spectrum is of independent electrons on a finer mesh, with the empty bands raised by HSE06's shift. Tauc's line is fitted where α is 30,000 to 200,000 per cm, and no gap is given where it ends well below the cells' lowest transitions. The index is at 633 nm, from ε∞ in a finite field, with that spectrum's dispersion.", "check_against_measurements": {"summary": "Against measurements on dense films and bulk glasses of oxides and oxynitrides, this method's mean error, and its root-mean-square error in a change, were: density 1% low and 5% (45 cases); Young's modulus 18% low and 21% (29 cases); index 1% high and 3% (34 cases); dielectric constant κ 3% low and 37% (76 cases); Tauc gap 13% low and 23% (31 cases, and 1 with no value). Over amorphous materials of all sorts, they were 1% high and 2% for 50 bond lengths, and 1% high and 13% for 53 coordination numbers. No formation energy or thermal conductivity was compared.", "properties": {"density": {"bar": "met", "least_change_taken_as_resolved": "12%"}, "Young's modulus": {"bar": "missed, with an error in a change of 21% (23% among films), against a bar of 11% and 64% for predicting no change", "least_change_taken_as_resolved": "26%"}, "refractive index": {"bar": "missed, with an error in a change of 4.1% among films, against a bar of 3.5% and 19% for predicting no change", "least_change_taken_as_resolved": "7%"}, "dielectric constant κ": {"bar": "missed, with an error in a change of 37% (45% among films), against a bar of 15% and 90% for predicting no change", "least_change_taken_as_resolved": "57%"}, "mean bond length": {"bar": "missed, with an error in a change of 2.7% among films, against a bar of 2% and 22% for predicting no change", "least_change_taken_as_resolved": "4%"}, "mean coordination number": {"bar": "missed, with an error in a change of 13% (15% among films), against a bar of 10% and 69% for predicting no change", "least_change_taken_as_resolved": "17%"}}}, "atoms_in_the_cell": {"Ga": 28, "O": 58, "Zn": 16}, "density_g_per_cm3": 5.525, "youngs_modulus_gpa": 117.082, "mean_coordination": 4.477, "mean_bond_length_angstrom": 1.931, "formation_energy_ev_per_atom": -1.87, "bulk_modulus_gpa": 109.293, "shear_modulus_gpa": 44.3, "failures": [], "structure_from_the_learned_potential": {"cubic_cell_side_angstrom": 10.588, "positions_angstrom": {"Ga": [[3.602, 9.462, 1.671], [7.077, 8.514, 8.33], [9.008, 6.383, 2.996], [5.884, 1.043, 2.376], [5.219, 3.078, 6.337], [3.303, 5.254, 4.562], [0.639, 9.646, 1.385], [2.346, 6.219, 8.42], [1.4, 4.453, 2.697], [10.367, 10.033, 4.482], [0.492, 5.476, 5.42], [8.396, 3.134, 5.38], [8.19, 1.007, 10.169], [9.077, 0.505, 7.068], [6.084, 0.609, 8.079], [10.46, 8.483, 8.773], [8.505, 7.516, 6.014], [0.711, 0.684, 8.923], [5.234, 5.108, 8.817], [7.675, 9.167, 3.473], [5.894, 9.131, 0.18], [1.745, 7.487, 3.465], [5.146, 7.496, 3.384], [6.443, 6.315, 1.089], [4.828, 7.499, 6.534], [4.534, 3.595, 1.075], [3.37, 2.2, 3.968], [0.207, 3.855, 7.79]], "O": [[5.033, 1.219, 6.669], [8.013, 6.372, 4.554], [8.761, 8.121, 2.371], [6.083, 8.801, 4.327], [2.218, 5.724, 10.153], [2.619, 0.31, 8.53], [4.433, 3.711, 7.886], [0.04, 9.943, 7.508], [9.951, 0.998, 5.393], [4.756, 6.411, 5.031], [2.984, 3.057, 2.32], [6.637, 7.492, 6.841], [9.981, 3.964, 6.048], [10.257, 6.92, 6.21], [1.228, 2.33, 7.589], [4.711, 0.948, 3.778], [9.45, 1.243, 8.833], [3.517, 8.327, 3.102], [8.094, 5.517, 1.545], [2.211, 0.005, 1.633], [9.896, 7.145, 10.097], [3.958, 9.121, 6.421], [0.142, 6.02, 3.53], [1.088, 2.007, 10.204], [1.142, 7.888, 1.715], [2.133, 6.566, 5.169], [6.719, 1.796, 9.324], [6.06, 8.05, 1.75], [7.023, 4.938, 8.698], [5.983, 2.836, 1.905], [7.458, 0.322, 2.914], [1.208, 8.951, 4.581], [3.845, 2.557, 10.374], [8.672, 3.094, 3.585], [4.147, 3.629, 4.898], [4.197, 6.528, 8.063], [2.319, 1.214, 5.08], [6.709, 3.931, 5.675], [8.746, 2.212, 0.882], [8.002, 2.076, 6.81], [7.679, 9.899, 0.003], [1.562, 3.995, 4.488], [7.488, 10.153, 7.448], [6.908, 7.46, 10.031], [5.595, 5.747, 2.735], [5.042, 10.533, 1.157], [8.805, 7.834, 7.996], [5.031, 5.25, 0.191], [0.189, 9.765, 10.182], [1.455, 5.104, 7.303], [10.251, 10.524, 2.687], [5.449, 9.558, 8.913], [3.846, 8.35, 0.157], [8.788, 9.119, 4.996], [0.291, 4.503, 1.31], [2.77, 5.779, 2.693], [1.707, 7.973, 8.241], [9.544, 4.185, 9.056]], "Zn": [[7.808, 3.213, 8.387], [3.367, 9.152, 8.968], [2.934, 2.526, 8.695], [10.265, 3.196, 0.063], [3.406, 6.534, 0.839], [0.821, 2.334, 5.564], [0.618, 6.273, 0.57], [7.767, 3.65, 1.926], [5.034, 10.208, 5.146], [9.08, 1.421, 2.716], [2.921, 0.311, 6.635], [1.237, 8.173, 6.323], [8.642, 8.293, 0.47], [8.566, 6.042, 9.088], [2.48, 1.701, 0.85], [6.401, 5.308, 4.448]]}}, "structure_relaxed_by_dft": {"cubic_cell_side_angstrom": 10.567, "positions_angstrom": {"Ga": [[3.601, 9.464, 1.688], [7.051, 8.49, 8.321], [9.01, 6.373, 2.982], [5.885, 1.059, 2.366], [5.217, 3.063, 6.318], [3.306, 5.234, 4.558], [0.632, 9.627, 1.376], [2.345, 6.199, 8.419], [1.396, 4.429, 2.696], [10.35, 10.022, 4.474], [0.497, 5.467, 5.437], [8.38, 3.133, 5.369], [8.173, 1.001, 10.146], [9.044, 0.493, 7.031], [6.055, 0.605, 8.067], [10.441, 8.461, 8.753], [8.481, 7.505, 6.006], [0.715, 0.69, 8.885], [5.225, 5.098, 8.801], [7.658, 9.146, 3.459], [5.874, 9.11, 0.184], [1.739, 7.467, 3.466], [5.145, 7.482, 3.386], [6.435, 6.311, 1.071], [4.81, 7.482, 6.517], [4.517, 3.613, 1.087], [3.347, 2.169, 3.954], [0.202, 3.83, 7.791]], "O": [[5.005, 1.199, 6.638], [7.996, 6.37, 4.53], [8.792, 8.122, 2.371], [6.075, 8.782, 4.349], [2.217, 5.697, 10.157], [2.62, 0.307, 8.517], [4.418, 3.698, 7.864], [0.048, 9.919, 7.467], [9.921, 1.021, 5.37], [4.76, 6.384, 5.018], [2.952, 3.053, 2.314], [6.621, 7.46, 6.83], [9.941, 3.972, 6.063], [10.243, 6.924, 6.207], [1.224, 2.304, 7.566], [4.696, 0.931, 3.758], [9.426, 1.252, 8.795], [3.513, 8.302, 3.1], [8.09, 5.523, 1.526], [2.202, 0.016, 1.631], [9.878, 7.122, 10.079], [3.918, 9.094, 6.401], [0.165, 6.016, 3.536], [1.091, 2.019, 10.172], [1.154, 7.869, 1.698], [2.142, 6.554, 5.186], [6.692, 1.793, 9.315], [6.096, 8.056, 1.78], [7.014, 4.929, 8.66], [5.971, 2.858, 1.918], [7.454, 0.334, 2.92], [1.214, 8.938, 4.567], [3.851, 2.57, 10.351], [8.679, 3.124, 3.571], [4.135, 3.6, 4.883], [4.187, 6.519, 8.052], [2.287, 1.176, 5.054], [6.697, 3.934, 5.654], [8.721, 2.204, 0.885], [7.946, 2.058, 6.784], [7.667, 9.861, 10.541], [1.547, 3.975, 4.498], [7.461, 10.125, 7.434], [6.87, 7.433, 10.013], [5.573, 5.728, 2.705], [5.036, 10.531, 1.145], [8.785, 7.821, 7.989], [5.02, 5.252, 0.18], [0.177, 9.758, 10.151], [1.455, 5.08, 7.3], [10.241, 10.52, 2.679], [5.418, 9.534, 8.889], [3.86, 8.333, 0.177], [8.77, 9.117, 4.999], [0.253, 4.489, 1.332], [2.769, 5.759, 2.698], [1.709, 7.957, 8.245], [9.518, 4.181, 9.055]], "Zn": [[7.793, 3.197, 8.372], [3.358, 9.124, 8.956], [2.94, 2.518, 8.67], [10.242, 3.188, 0.074], [3.393, 6.532, 0.863], [0.82, 2.336, 5.549], [0.61, 6.25, 0.577], [7.758, 3.66, 1.913], [5.045, 10.198, 5.152], [9.079, 1.441, 2.722], [2.902, 0.291, 6.613], [1.257, 8.171, 6.316], [8.635, 8.274, 0.473], [8.557, 6.021, 9.057], [2.487, 1.695, 0.828], [6.396, 5.287, 4.41]]}}, "run_times": ["melt and quench on the learned potential PET-MAD-S 1.6 (with VASP's single points, to correct its pressure), 6 runs (97 to 102 atoms): 1,844 to 4,267 s each on 16 vCPUs (AMD EPYC, Intel Xeon).", "r²SCAN+rVV10 relaxation in VASP, 6 runs (97 to 102 atoms): 829 to 3,387 s each on 16 vCPUs (AMD EPYC).", "r²SCAN response to a field in VASP, 4 runs (97 to 102 atoms): 2,104 to 3,489 s each on 16 vCPUs (AMD EPYC).", "r²SCAN+rVV10 force constants in VASP, 4 runs (97 to 102 atoms): 1,261 to 1,737 s each on 16 vCPUs (AMD EPYC).", "r²SCAN+rVV10 elastic constants in VASP, 6 runs (97 to 102 atoms): 1,719 to 3,227 s each on 16 vCPUs (AMD EPYC, Intel Xeon).", "HSE06 levels in VASP, 4 runs (97 to 102 atoms): 310 to 468 s each on 16 vCPUs (AMD EPYC).", "r²SCAN optical spectrum in VASP, 4 runs (97 to 102 atoms): 1,462 to 2,374 s each on 16 vCPUs (AMD EPYC)."]}